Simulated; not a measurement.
{"formula": "BaReH9", "space_group": "Cmcm", "property": "phonon spectrum", "method": {"name": "harmonic phonons by finite displacements in r²SCAN", "program": "The DFT code for the forces and phonopy 4.13 for the interpolation, with our own scripts for the force constants and sums", "known_error": "In our tests of r²SCAN on insulators without moments, the highest optical frequency at Γ, without any longitudinal shift, was typically 1.3% from the measured one (91 crystals) and the entropy at 298 K 1.2% (62), with nine in ten within about 6 and 4%, but one soft polar mode was 30% too low."}, "notes": ["The force constants are from frozen waves at 6 distinct wavevectors, on a superlattice that is at least 10 Å across.", "The LO–TO splitting is from Born charges and ε∞ found by perturbation theory with r²SCAN.", "The optical frequencies at Γ are without the shift of the longitudinal modes.", "The sums over the modes are given whether or not the crystal survives to each temperature, and leave out anharmonicity and thermal expansion.", "An instability between the calculated wavevectors could be missed, as could a weak one to a uniform strain.", "The Debye temperature is that of a Debye spectrum with the same mean frequency, and can lie far from the usual one, which rests on the sound waves.", "The dispersion's lines are in the reciprocal axes of the conventional cell, and run from Γ up to the wave that doubles the primitive cell. A point with * is interpolated, which is least sure for the lowest branches, and can make a real mode imaginary. At ζ = 0 the longitudinal modes have their shift for that direction.", "Wavevectors q are in the reciprocal axes of the conventional cell. After ≡ comes the shortest equivalent one.", "The values leave out spin–orbit coupling.", "The remaining notes are on the crystal's structure and ground state.", "The gap in r²SCAN is typically 20 to 30% too narrow, by our tests.", "With spin–orbit coupling a gap in r²SCAN is usually too narrow, so it needn't be nearer the real one than the gap without."], "structure": {"cell": {"a": 5.287, "b": 9.145, "c": 9.363}, "sites": [["Ba", "4a", 0, 0, 0], ["Re", "4c", 0, 0.3334, 0.25], ["H", "4c", 0, 0.1527, 0.25], ["H", "8f", 0, 0.4234, 0.0946], ["H", "8g", 0.225, 0.4652, 0.25], ["H", "16h", 0.2281, 0.2656, 0.1411]], "relaxed_in": "r²SCAN", "starting_structure": "a calculated one from the Open Quantum Materials Database"}, "values": {"has_imaginary_modes": false, "highest_frequency_cm-1": 2138, "optical_frequencies_at_gamma_cm-1": [56, 60, 61, 63, 76, 83, 84, 104, 119, 219, 226, 231, 237, 296, 313, 333, 337, 482, 496, 722, 732, 735, 751, 774, 778, 783, 814, 857, 860, 890, 894, 937, 937, 966, 970, 994, 998, 1015, 1016, 1047, 1048, 1081, 1083, 1093, 1094, 1881, 1905, 1906, 1913, 1924, 1944, 1945, 1964, 1978, 1985, 1993, 2005, 2013, 2027, 2059, 2059, 2132, 2136], "highest_longitudinal_frequency_at_gamma_cm-1": 2137, "frequencies_at_zone_boundary_cm-1": {"q = (0, 0, 1/2)": [34, 34, 36, 36, 62, 62, 72, 72, 78, 78, 138, 138, 222, 222, 234, 234, 305, 305, 335, 335, 490, 490, 727, 727, 743, 743, 776, 776, 809, 809, 859, 859, 892, 892, 937, 937, 968, 968, 996, 996, 1016, 1016, 1048, 1048, 1082, 1082, 1094, 1094, 1892, 1892, 1918, 1918, 1941, 1941, 1955, 1955, 1982, 1982, 1998, 1998, 2024, 2024, 2059, 2059, 2134, 2134], "q = (1, 0, 0) ≡ (0, 1, 0)": [36, 52, 57, 68, 69, 71, 72, 85, 86, 93, 94, 108, 231, 232, 232, 236, 296, 305, 317, 326, 486, 493, 728, 741, 757, 766, 772, 775, 799, 801, 860, 863, 890, 892, 943, 943, 966, 970, 992, 995, 1012, 1014, 1046, 1046, 1083, 1085, 1094, 1095, 1890, 1908, 1909, 1927, 1933, 1935, 1947, 1962, 1980, 1981, 1995, 2009, 2013, 2028, 2060, 2062, 2134, 2138], "q = (1/2, 1/2, 0)": [41, 53, 60, 64, 70, 72, 75, 79, 88, 94, 95, 110, 227, 234, 235, 237, 310, 311, 320, 324, 485, 488, 732, 737, 756, 758, 779, 782, 789, 802, 859, 861, 891, 894, 940, 941, 966, 966, 995, 995, 1014, 1014, 1048, 1049, 1083, 1083, 1094, 1095, 1904, 1906, 1910, 1912, 1917, 1933, 1960, 1964, 1984, 1989, 1996, 2004, 2014, 2024, 2057, 2061, 2133, 2137], "q = (1/2, 1/2, 1/2)": [48, 48, 67, 67, 73, 73, 78, 78, 93, 93, 95, 95, 231, 231, 236, 236, 309, 309, 323, 323, 486, 486, 735, 735, 754, 754, 780, 780, 798, 798, 860, 860, 893, 893, 940, 940, 966, 966, 995, 995, 1014, 1014, 1048, 1048, 1083, 1083, 1095, 1095, 1898, 1898, 1916, 1916, 1927, 1927, 1962, 1962, 1986, 1986, 1998, 1998, 2020, 2020, 2059, 2059, 2135, 2135], "q = (1, 0, 1/2) ≡ (0, 1, 1/2)": [49, 49, 65, 65, 74, 74, 81, 81, 87, 87, 93, 93, 232, 232, 234, 234, 301, 301, 321, 321, 491, 491, 734, 734, 759, 759, 774, 774, 802, 802, 862, 862, 891, 891, 943, 943, 968, 968, 994, 994, 1013, 1013, 1046, 1046, 1084, 1084, 1094, 1094, 1898, 1898, 1915, 1915, 1936, 1936, 1955, 1955, 1981, 1981, 2001, 2001, 2022, 2022, 2061, 2061, 2136, 2136]}, "dispersion_cm-1": {"(ζ, 0, 0)": {"ζ = 0": [0, 0, 0, 56, 60, 61, 63, 76, 84, 104, 119, 128, 226, 226, 231, 237, 296, 313, 333, 337, 482, 496, 722, 732, 751, 759, 778, 778, 783, 814, 857, 860, 890, 894, 937, 937, 966, 970, 994, 998, 1015, 1016, 1047, 1048, 1081, 1083, 1093, 1094, 1905, 1906, 1913, 1922, 1924, 1944, 1945, 1964, 1984, 1985, 1993, 2005, 2013, 2027, 2059, 2059, 2132, 2136], "ζ = 1/2*": [51, 53, 64, 64, 66, 71, 81, 83, 83, 86, 101, 106, 227, 234, 235, 237, 310, 310, 320, 325, 484, 489, 734, 739, 754, 756, 779, 782, 789, 802, 859, 861, 892, 894, 939, 941, 966, 966, 995, 995, 1014, 1014, 1048, 1048, 1083, 1083, 1094, 1095, 1900, 1910, 1912, 1912, 1924, 1926, 1959, 1966, 1983, 1989, 1996, 2005, 2014, 2024, 2058, 2060, 2132, 2137], "ζ = 1": [36, 52, 57, 68, 69, 71, 72, 85, 86, 93, 94, 108, 231, 232, 232, 236, 296, 305, 317, 326, 486, 493, 728, 741, 757, 766, 772, 775, 799, 801, 860, 863, 890, 892, 943, 943, 966, 970, 992, 995, 1012, 1014, 1046, 1046, 1083, 1085, 1094, 1095, 1890, 1908, 1909, 1927, 1933, 1935, 1947, 1962, 1980, 1981, 1995, 2009, 2013, 2028, 2060, 2062, 2134, 2138]}, "(0, ζ, 0)": {"ζ = 0": [0, 0, 0, 56, 60, 61, 63, 83, 84, 104, 119, 124, 219, 226, 231, 237, 296, 313, 333, 338, 482, 496, 732, 735, 751, 753, 774, 778, 783, 814, 857, 860, 890, 894, 937, 937, 966, 970, 994, 998, 1015, 1016, 1047, 1048, 1081, 1083, 1093, 1094, 1881, 1905, 1906, 1924, 1936, 1944, 1945, 1964, 1978, 1985, 1993, 2005, 2013, 2027, 2059, 2063, 2136, 2137], "ζ = 1/2*": [27, 35, 57, 58, 65, 66, 70, 80, 84, 94, 107, 118, 225, 230, 232, 236, 296, 309, 325, 332, 484, 494, 731, 745, 746, 759, 773, 777, 789, 810, 859, 861, 890, 893, 940, 940, 966, 970, 993, 996, 1013, 1015, 1047, 1047, 1082, 1084, 1093, 1094, 1886, 1907, 1907, 1929, 1935, 1935, 1946, 1963, 1979, 1983, 1994, 2007, 2013, 2028, 2059, 2063, 2135, 2138], "ζ = 1": [36, 52, 57, 68, 69, 71, 72, 85, 86, 93, 94, 108, 231, 232, 232, 236, 296, 305, 317, 326, 486, 493, 728, 741, 757, 766, 772, 775, 799, 801, 860, 863, 890, 892, 943, 943, 966, 970, 992, 995, 1012, 1014, 1046, 1046, 1083, 1085, 1094, 1095, 1890, 1908, 1909, 1927, 1933, 1935, 1947, 1962, 1980, 1981, 1995, 2009, 2013, 2028, 2060, 2062, 2134, 2138]}, "(0, 0, ζ)": {"ζ = 0": [0, 0, 0, 56, 60, 61, 63, 76, 83, 104, 119, 143, 219, 226, 232, 237, 296, 313, 333, 337, 483, 496, 722, 732, 735, 751, 774, 778, 802, 814, 857, 860, 890, 894, 937, 937, 966, 970, 995, 998, 1015, 1016, 1047, 1048, 1081, 1083, 1093, 1094, 1881, 1905, 1913, 1924, 1936, 1944, 1945, 1964, 1978, 1985, 1993, 2005, 2019, 2027, 2059, 2059, 2132, 2136], "ζ = 1/4*": [18, 19, 32, 47, 50, 66, 71, 75, 82, 88, 129, 142, 220, 225, 233, 237, 299, 310, 334, 336, 485, 494, 724, 730, 737, 749, 774, 777, 804, 813, 857, 860, 891, 894, 937, 937, 967, 970, 995, 997, 1015, 1016, 1047, 1048, 1082, 1082, 1093, 1094, 1884, 1901, 1914, 1922, 1938, 1944, 1948, 1962, 1979, 1984, 1994, 2003, 2021, 2026, 2059, 2059, 2133, 2136], "ζ = 1/2": [34, 34, 36, 36, 62, 62, 72, 72, 78, 78, 138, 138, 222, 222, 234, 234, 305, 305, 335, 335, 490, 490, 727, 727, 743, 743, 776, 776, 809, 809, 859, 859, 892, 892, 937, 937, 968, 968, 996, 996, 1016, 1016, 1048, 1048, 1082, 1082, 1094, 1094, 1892, 1892, 1918, 1918, 1941, 1941, 1955, 1955, 1982, 1982, 1998, 1998, 2024, 2024, 2059, 2059, 2134, 2134]}}, "density_of_states": {"bin_width_cm-1": 200, "percent_of_modes": [18, 12, 3, 11, 17, 12, 0, 0, 0, 17, 10]}, "mean_frequency_cm-1": 966, "mean_frequency_by_element_cm-1": {"Ba": 77, "Re": 126, "H": 1159}, "debye_temperature_of_the_mean_frequency_K": 1854, "widest_gap_cm-1": 786, "branch_groups": [{"branches": 12, "range_cm-1": [0, 143], "kinetic_energy_percent": {"Ba": 50, "Re": 48}}, {"branches": 4, "range_cm-1": [219, 237], "kinetic_energy_percent": {"H": 99}}, {"branches": 4, "range_cm-1": [296, 338], "kinetic_energy_percent": {"H": 99}}, {"branches": 2, "range_cm-1": [482, 496], "kinetic_energy_percent": {"H": 99}}, {"branches": 4, "range_cm-1": [722, 766], "kinetic_energy_percent": {"H": 98}}, {"branches": 4, "range_cm-1": [772, 814], "kinetic_energy_percent": {"H": 99}}, {"branches": 2, "range_cm-1": [857, 863], "kinetic_energy_percent": {"H": 100}}, {"branches": 2, "range_cm-1": [890, 895], "kinetic_energy_percent": {"H": 100}}, {"branches": 2, "range_cm-1": [937, 943], "kinetic_energy_percent": {"H": 100}}, {"branches": 2, "range_cm-1": [965, 970], "kinetic_energy_percent": {"H": 100}}, {"branches": 2, "range_cm-1": [992, 998], "kinetic_energy_percent": {"H": 100}}, {"branches": 2, "range_cm-1": [1012, 1016], "kinetic_energy_percent": {"H": 100}}, {"branches": 2, "range_cm-1": [1046, 1049], "kinetic_energy_percent": {"H": 100}}, {"branches": 2, "range_cm-1": [1081, 1085], "kinetic_energy_percent": {"H": 100}}, {"branches": 2, "range_cm-1": [1093, 1095], "kinetic_energy_percent": {"H": 100}}, {"branches": 8, "range_cm-1": [1881, 1966], "kinetic_energy_percent": {"H": 99}}, {"branches": 6, "range_cm-1": [1978, 2028], "kinetic_energy_percent": {"H": 100}}, {"branches": 2, "range_cm-1": [2057, 2063], "kinetic_energy_percent": {"H": 100}}, {"branches": 2, "range_cm-1": [2132, 2138], "kinetic_energy_percent": {"H": 100}}], "zero_point_energy_meV_per_atom": 179.7, "vibrational_free_energy_meV_per_atom": {"50 K": 179, "100 K": 177, "200 K": 170, "298 K": 158, "600 K": 103, "1000 K": -8}, "vibrational_entropy_J_per_K_mol_atoms": {"50 K": 2.2, "100 K": 5.0, "200 K": 9.4, "298 K": 12.9, "600 K": 22.0, "1000 K": 31.3}, "isochoric_heat_capacity_J_per_K_mol_atoms": {"50 K": 3.2, "100 K": 5.1, "200 K": 7.6, "298 K": 10.1, "600 K": 16.1, "1000 K": 20.3}, "isochoric_specific_heat_at_298_K_J_per_g_K": 0.333, "mean_on_site_force_constant_N_per_m": {"Ba": 61, "Re": 1044, "H": 104}, "rms_displacement_along_one_axis_at_298_K_Å": {"Ba": 0.118, "Re": 0.102, "H": 0.204}, "rms_displacement_along_one_axis_at_0_K_Å": {"Ba": 0.043, "Re": 0.036, "H": 0.154}, "rms_displacement_by_axis_at_298_K_Å": {"Ba": {"a": 0.118, "b": 0.13, "c": 0.106}, "Re": {"a": 0.104, "b": 0.105, "c": 0.096}, "H": {"a": 0.203, "b": 0.212, "c": 0.197}}}, "measured": ["Measured on BaReH9 (P63/mmc): highest zone-centre phonon 1991 cm⁻¹ (powder, Raman spectroscopy)."], "ground_state": {"method": "r²SCAN", "program": "dft", "energy_above_hull_meV_per_atom": 0, "magnetic_order": "none"}, "notes_on_the_results": {"notes": ["The zone's boundary is listed only where a wave doubles the cell. The softest mode there has 51% of its kinetic energy on Re and 46% on Ba, and moves the atoms mostly along b."]}, "run_times": {"this_property": ["r²SCAN single point (22 atoms, 64 k-points): 8 s on 4 vCPUs (AMD EPYC).", "r²SCAN single point, 90 runs: from 4 s (22 atoms, 64 k-points) to 14 s (44 atoms, 32 k-points) on 16 vCPUs (AMD EPYC), summing to 14 min.", "r²SCAN DFPT permittivity and Born charges with their ground state (22 atoms, 48 k-points, further k-points of its own for the field's response): 8 s on 16 vCPUs (AMD EPYC).", "phonopy, phonon spectrum and thermal properties from given force constants (22 atoms): 13 s on 4 vCPUs (Intel Xeon).", "phonopy, phonon density of states from given force constants (22 atoms): 5 s on 4 vCPUs (Intel Xeon).", "phonopy, phonon dispersion from given force constants (22 atoms): 2 s on 4 vCPUs (Intel Xeon).", "Together these used 3.8 vCPU-hours."]}}